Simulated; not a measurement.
{"formula": "MgGeS3", "space_group": "C2/m", "property": "spin–orbit splittings at the band edges", "method": {"name": "r²SCAN with spin–orbit coupling", "program": "dft", "known_error": "In our tests on 11 semiconductors with no atom heavier than tellurium, r²SCAN's split-off energies were typically 5% under the measured ones (in Carrier and Wei, arXiv:cond-mat/0403409), while its gaps are usually too narrow, and its spin splittings have had only one test against measurement (Sakano et al., arXiv:1205.3005)."}, "notes": ["The bands, and so the gap, were made self-consistent with spin–orbit coupling, with no atom moved.", "The crystal has an inversion, which with time reversal keeps every level twofold, so no band's spins are split.", "Coordinates of k are in the reciprocal axes of the conventional cell.", "The remaining notes are on the crystal's structure and ground state.", "The gap in r²SCAN+rVV10 is typically 20 to 30% too narrow, by our tests."], "structure": {"cell": {"a": 12.422, "b": 3.57, "c": 9.916, "beta": 93.73}, "sites": [["Mg", "4i", 0.1449, 0, 0.3993], ["Ge", "4i", 0.421, 0, 0.213], ["S", "4i", 0.1427, 0, 0.9057], ["S", "4i", 0.3498, 0, 0.4159], ["S", "4i", 0.4029, 0, 0.767]], "relaxed_in": "r²SCAN+rVV10", "starting_structure": "a calculated one from the Alexandria database"}, "values": {"r²SCAN_gap_without_the_coupling_eV": 2.01, "r²SCAN_gap_with_the_coupling_eV": 2.02, "valence_top_at": "near k = (1, 0.13, 0)", "conduction_bottom_at": "zone-boundary point k = (1, 0, −0.5)", "valence_spin_splitting_meV": 0, "valence_spin_splitting_coefficient_α_eV_Å": 0, "conduction_spin_splitting_meV": 0, "conduction_spin_splitting_coefficient_α_eV_Å": 0}, "ground_state": {"method": "r²SCAN+rVV10", "program": "dft", "energy_above_hull_meV_per_atom": 88, "magnetic_order": "none"}, "notes_on_the_results": {"notes": ["Without the coupling, neither edge is a threefold level that lies clear of the other bands, so no split-off energy is given."]}, "run_times": {"this_property": ["r²SCAN single point, 2 runs (10 atoms): 7 s (60 k-points) and 10 s (180 k-points) on 4 vCPUs (AMD EPYC).", "r²SCAN single point with band energies (10 atoms, 60 k-points, bands at 107 k-points): 5 s on 16 vCPUs (AMD EPYC).", "r²SCAN single point with band energies (10 atoms, 60 k-points, bands at 25 k-points): 8 s on 4 vCPUs (AMD EPYC).", "r²SCAN+SOC single point with band energies (10 atoms, 60 k-points, with a search for the band edges over many further k-points): 12 s on 16 vCPUs (AMD EPYC).", "Together these used 6.2 vCPU-minutes."]}}